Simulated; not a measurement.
{"formula": "BiRhSe", "space_group": "P2_13", "property": "point defect", "of": {"defect": "Cl on Se's site"}, "method": {"name": "r²SCAN supercell at one k-point, searched from several starting structures in PBEsol, corrected for its size, and set against HSE06's band edges", "program": "VASP 6.6.1, with our DFT code for the band edges and the permittivity, and pydefect 0.10.1 for the correction", "known_error": "Twenty donors' levels were 0.15 eV from measured ones on average, but the seven deeper than 0.1 eV were 0.4 off and the worst 1.4; formation energies were 0.5 eV off for Schottky and Frenkel pairs, nearly all in halides, and a like calculation of neutral oxygen vacancies was 0.8 eV off."}, "notes": ["Charges from +1 to −1 were calculated, in a supercell of 48 atoms whose images lie 11.0 Å apart. There, at one k-point, VASP relaxed eight defect structures with PBEsol, and then, with r²SCAN, the best at each charge that the defect held. A relaxation stops, often at its first step in the second functional, once it is predicted to gain under 4 meV more in the first or 8 meV in the second, and that gain is counted. One that runs out of steps may have up to 50 meV left. The size correction (after Kumagai and Oba) uses a static permittivity of 35.", "Cl₂ is taken as no richer than at 1000 K and 1 bar, and all else is at 0 K.", "Only the nearest neighbours are listed, so longer bonds may be left out.", "The remaining notes are on the crystal's structure and ground state.", "The ground state's two gaps alone don't show whether spin–orbit coupling has inverted the bands.", "Without spin–orbit coupling, the gap in r²SCAN of a compound of Pb, Bi or Po can be far wider than the real one, as it is in PbTe and Bi₂Te₃.", "With spin–orbit coupling a gap in r²SCAN is usually too narrow, unless the bands are inverted, so it needn't be nearer the real one than the gap without."], "values": {"host_band_gap_eV": 0.7, "stable_charges": [1, 0], "further_charges_may_be_stable": true, "transition_levels": [{"charges": "+1/0", "above_valence_band_eV": 0.68, "below_conduction_band_eV": 0.02, "kind": "shallow donor"}], "formation_energy_with_fermi_level_at_valence_band_top_eV": {"+1": 0.16, "0": 0.84}, "formation_energy_with_fermi_level_in_mid_gap_eV": 0.51, "growth_for_these_energies": {"favours_the_defect": "most", "chemical_potentials_from_elements_at_0_K_eV": {"Cl": -1.41, "Se": -1.05}, "in_equilibrium_with": ["elemental Rh", "solid BiCl₃ from our own calculations", "solid RhBi from the Materials Project"]}}, "structure": {"cell": {"a": 6.34}, "sites": [["Bi", "4a", 0.3709, 0.3709, 0.3709], ["Rh", "4a", 0.0127, 0.0127, 0.0127], ["Se", "4a", 0.6219, 0.6219, 0.6219]], "relaxed_in": "r²SCAN", "starting_structure": "a calculated one from the Materials Project"}, "ground_state": {"method": "r²SCAN", "program": "our DFT code", "energy_above_hull_meV_per_atom": 0, "magnetic_order": "none"}, "notes_on_the_results": {"notes": ["Aligned by the mean electrostatic potential, HSE06's valence-band top lies 0.23 eV below r²SCAN's, and its conduction-band bottom 0.03 eV above r²SCAN's, whose gap is 0.44 eV with the supercell's settings. These values leave out spin–orbit coupling, which narrows the ground state's gap by 0.11 eV. Unless it is said below, a deep level stays put while those edges move, so its depth changes by that edge's shift.", "The level (+1/0) is shallow: no deeper state of its electron was found by a search that began in PBEsol, and a hydrogen-like model with a calculated band mass of 2.1 free-electron masses binds it by roughly 0.023 eV.", "At a charge of +1, it has 3 Rh at 2.58 to 2.65 Å and 1 Bi at 2.83 Å, where Se had 3 Rh at 2.56 Å and 1 Bi at 2.76 Å.", "This method can miss carriers that trap themselves on low-spin Co in its oxides, so it may miss one on Rh here, and a shallow level may in truth be deep. At a charge of −1 each of the search's usual starting structures that settled in PBEsol left the extra electrons in its conduction band, which lies too low, or just below it, in an orbital that reaches far from the defect. In the perfect supercell, the best of nine other k-points puts the lowest empty level 0.18 eV higher than the usual one does. So four distorted starting structures were relaxed again at that k-point, whose total energies can't be set against the usual one's. None gave a settled structure with those electrons localised below the usual k-point's conduction band. A DX centre isn't ruled out."]}, "run_times": {"this_property": ["Our DFT code, HSE06 single point with band energies (12 atoms, 54 k-points, bands at 4 k-points): 3.2 min on 16 vCPUs (Intel Xeon).", "Our DFT code, HSE06 single point (12 atoms, 54 k-points): 29 s on 16 vCPUs (Intel Xeon).", "Our DFT code, r²SCAN single point with band energies (12 atoms, 5×5×5 k-mesh, bands at 4 k-points): 16 s on 4 vCPUs (Intel Xeon).", "Our DFT code, r²SCAN DFPT Γ-point phonons, permittivity and Born charges with their ground state (12 atoms, 250 k-points, 360-point k-mesh for the field's response in a reduced basis): 33 min on 16 vCPUs (Intel Xeon).", "pydefect, finite-size charge corrections, 7 runs: 2 to 3 s each on 4 vCPUs (AMD EPYC), summing to 16 s.", "Its runs, timed or not, include those on the perfect crystal, and any on an element, but not those behind its hull of competing phases."]}}